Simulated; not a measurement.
{"formula": "EuVSi2O7", "space_group": "C2", "property": "Bader charges", "method": {"name": "r²SCAN+U (U = 1 eV on V), with Bader's analysis of the density", "program": "our DFT code", "known_error": "In our tests on over 100 crystals, our DFT code's and VASP's mean charges of an element differed by 0.01 e in the median, and by about 0.3 e at most, in perchlorates, where our DFT code's match a calculation with all the electrons."}, "notes": ["Sites are numbered by element in the order of the structure's list, and are given only where an element's atoms differ by 0.05 e or more.", "A Bader charge is not an oxidation state: in a salt it's usually smaller, and in an alloy it also counts how the atoms share the space.", "Our own script averages the atoms' charges, and gives any maximum of the density on a bond between two like atoms of a non-metal or metalloid to those atoms.", "Electrons between the atoms, as in an electride, count as an atom's unless the density has a maximum there.", "The remaining notes are on the crystal's structure and ground state.", "r²SCAN can make the volume of a compound of divalent Eu 5% too small. It also binds trivalent Eu too weakly, by about 0.6 eV for each Eu atom beyond its usual error, in our test against measurement.", "r²SCAN+U can choose the wrong magnetic order, or give one to a crystal that really has none."], "caution": "The crystal's structure or ground state is in some doubt; see the notes after the results.", "values": {"mean_charges_e": {"Eu": 2.04, "V": 2.12, "Si": 3.32, "O": -1.54}, "charges_of_unlike_sites_e": {"O1": -1.69, "O2": -1.53, "O3": -1.55, "O4": -1.48}, "mean_basin_volumes_Å3": {"Eu": 15.6, "V": 7.9, "Si": 2.8, "O": 14.3}}, "structure": {"cell": {"a": 6.723, "b": 8.426, "c": 4.617, "beta": 99.4}, "sites": [["Eu", "2a", 0, 0, 0], ["V", "2a", 0, 0.6006, 0], ["Si", "4c", 0.2175, 0.2765, 0.4243], ["O", "2b", 0, 0.2062, 0.5], ["O", "4c", 0.1279, 0.7843, 0.2706], ["O", "4c", 0.1866, 0.4398, 0.2384], ["O", "4c", 0.2168, 0.6345, 0.7825]], "relaxed_in": "r²SCAN+U (U = 1 eV on V)", "starting_structure": "a calculated one from the Alexandria database"}, "ground_state": {"method": "r²SCAN+U", "program": "our DFT code", "energy_above_hull_meV_per_atom": 63, "magnetic_order": "ferromagnetic", "kind_of_order_is_decided_in_this_method": false}, "notes_on_the_results": {"notes": ["The remaining notes are on the crystal's structure and ground state.", "Its Eu has a moment of about 6 μB, which marks it as trivalent, or nearly so. The real trivalent ion has no moment in its ground state, since its orbital moment, which is left out here, cancels its spin. r²SCAN+U also puts its one empty majority-spin 4f level at or just above the Fermi level, which closes any real gap or makes it far too narrow.", "The magnetic order is undecided, since the lowest states are too close to rank with confidence.", "r²SCAN puts europium's filled 4f states too high, which often closes a gap, and then makes its magnetic order unreliable. In that functional the crystal's electrons nearly fill whole bands, so the real one may well be a semiconductor."]}, "run_times": {"this_property": ["Our DFT code, r²SCAN+U single point with Bader charges (11 atoms, 768 k-points, spin-polarised): 3.1 min on 16 vCPUs (Intel Xeon)."]}}